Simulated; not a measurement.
{"formula": "HfRhPtGa", "space_group": "I-4m2", "property": "relaxed structure and formation energy", "method": {"name": "r²SCAN", "program": "dft", "known_error": "On alloys and other crystals with few anions or none in our tests, it missed measured formation enthalpies by 0.05 eV per atom and volumes by 1.5% on average. Its competing phases and elements may have used any of our builds. Put on one zero, their energies agreed within 0.13 meV per atom in nine of ten, but about one magnetic run in fifty ended in another state."}, "notes": ["A learned potential took the relaxation's first steps, and DFT finished it. No distortion of lower symmetry was looked for, except any that an order of spins or orbitals brings, so the crystal may be unstable against one.", "The values with spin–orbit coupling rest on a further run, with no atom moved. All the others leave it out.", "The hull is built from a list of measured and predicted phases of these elements, in the same method. Most of those were relaxed by a learned potential and then loosely by DFT, which in a few left the potential's cell as it was.", "In our tests the cohesive energies of 22 transition metals missed by 0.4 eV per atom on average, and a compound carries its elements' errors in proportion.", "The states at the Fermi level are averaged over about 0.1 eV.", "The formation energy is relative to hcp Hf, fcc Rh, fcc Pt and α-Ga.", "Our list of phases has no other structure of this formula, so none was compared."], "values": {"formation_energy_eV_per_atom": -0.975, "energy_above_hull_meV_per_atom": 53, "cohesive_energy_eV_per_atom": 6.06, "band_gap_eV": 0.0, "states_at_fermi_level_per_eV_per_atom": 0.12, "unenhanced_sommerfeld_coefficient_mJ_per_K2_per_mol_of_atoms": 0.28, "density_g_per_cm3": 14.45, "volume_Å3_per_atom": 15.7, "magnetic_order": "none", "formation_energy_with_spin_orbit_eV_per_atom": -0.97, "band_gap_with_spin_orbit_eV": 0.0, "states_at_fermi_level_with_spin_orbit_per_eV_per_atom": 0.11, "dimensions_of_bonding": 3, "is_polar": false, "nearest_neighbours_Å": {"Hf–Pt": 2.78, "Hf–Rh": 2.78, "Rh–Ga": 2.78}, "neighbours": {"Hf": "4 Rh at 2.78 Å, 4 Pt at 2.78 Å and 4 Ga at 2.88 Å [cuboctahedron]", "Rh": "4 Hf at 2.78 Å, 4 Ga at 2.78 Å and 4 Pt at 2.88 Å [cuboctahedron]", "Pt": "4 Hf at 2.78 Å, 4 Ga at 2.78 Å and 4 Rh at 2.88 Å [cuboctahedron]", "Ga": "4 Rh at 2.78 Å, 4 Pt at 2.78 Å and 4 Hf at 2.88 Å [cuboctahedron]"}, "lowest_mixture_of_other_formulas": [{"formula": "Pt2HfGa", "space_group": "P6_3/mmc", "share_of_atoms": 0.5, "formation_energy_eV_per_atom": -1.076, "structure_is_from": "Alexandria"}, {"formula": "Rh2HfGa", "space_group": "I4/mmm", "share_of_atoms": 0.5, "formation_energy_eV_per_atom": -0.979, "structure_is_from": "OQMD"}], "energy_above_that_mixture_meV_per_atom": 53}, "structure": {"cell": {"a": 4.076, "c": 7.56}, "sites": [["Hf", "2a", 0, 0, 0], ["Rh", "2c", 0, 0.5, 0.25], ["Pt", "2d", 0, 0.5, 0.75], ["Ga", "2b", 0, 0, 0.5]], "relaxed_in": "r²SCAN", "before_relaxation": {"source": "a calculated one from the Alexandria database", "space_group": "I-4m2", "cell": {"a": 4.115, "c": 7.578}, "sites": [["Hf", "2a", 0, 0, 0], ["Rh", "2c", 0, 0.5, 0.25], ["Pt", "2d", 0, 0.5, 0.75], ["Ga", "2b", 0, 0, 0.5]]}}, "notes_on_the_results": {"notes": ["No lower state came from starting with parallel spins.", "It has no gap, as the valence and conduction bands overlap, by at least 0.54 eV.", "With spin–orbit coupling it has no gap, as the valence and conduction bands overlap by at least 0.45 eV. Without it there is none, as they overlap by at least 0.54 eV. The two overlaps come from different k-points, so a change in them needn't all be the coupling's."]}, "run_times": {"relaxation_and_ground_state": ["The learned potential PET-MAD, first guess at the structure, which DFT may not use (4 atoms): 11 s on 4 vCPUs (AMD EPYC).", "r²SCAN single point, 4 runs (4 atoms): from 7 s (576 k-points, light settings) to 12 s (576 k-points, spin-polarised, light settings) on 4 vCPUs (AMD EPYC), summing to 37 s.", "r²SCAN relaxation (4 atoms, 600 k-points, 5 steps): 14 s on 4 vCPUs (AMD EPYC).", "r²SCAN relaxation (4 atoms, 3,456 k-points, 4 steps): 17 s on 16 vCPUs (AMD EPYC).", "r²SCAN single point with band energies, 3 runs (4 atoms, 800 k-points): from 11 s (bands at 56 k-points) to 23 s (bands at 301 k-points) on 4 vCPUs (AMD EPYC), summing to 45 s.", "r²SCAN single point with band energies (4 atoms, 800 k-points, bands at 918 k-points): 14 s on 16 vCPUs (AMD EPYC).", "r²SCAN single point with density of states (4 atoms, 14×14×14 k-mesh): 20 s on 4 vCPUs (AMD EPYC).", "r²SCAN+SOC single point with density of states (4 atoms, 14×14×14 k-mesh): 31 s on 16 vCPUs (AMD EPYC).", "r²SCAN+SOC single point with band energies (4 atoms, 14×14×14 k-mesh, bands at 11 k-points): 22 s on 16 vCPUs (AMD EPYC).", "Together these used 31 vCPU-minutes."]}}